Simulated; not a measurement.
{"formula": "ZrIrSn", "space_group": "P-62c", "property": "relaxed structure and ground state", "method": {"name": "optB86b-vdW", "program": "VASP 6.6.1", "in_general": "The crystal is relaxed with density functional theory in VASP, a plane-wave PAW code, using optB86b-vdW, a nonlocal van der Waals functional, with spin. DFT starts from a learned potential's guess (PET-MAD or PET-OMat) where that lies near the starting structure, and from the starting structure too where the guess goes far. A few collinear magnetic orders are tried wherever a moment survives, and the relaxation keeps the starting symmetry unless such an order lowers it. All this is at 0 K, for perfectly ordered crystals, without zero-point energy, spin–orbit coupling or a Hubbard U. VASP gives the energies, forces and stresses, and our own optimiser moves the atoms and the cell, with the stress corrected for the finite cutoff."}, "structure": {"cell": {"a": 7.353, "c": 7.342}, "sites": [["Zr", "6h", 0.0203, 0.4053, 0.25], ["Ir", "2b", 0, 0, 0.25], ["Ir", "4f", "1/3", "2/3", 0.5381], ["Sn", "6g", 0.729, 0, 0]], "relaxed_in": "optB86b-vdW", "starting_structure": "a calculated one from the Materials Project", "before_relaxation": {"space_group": "P-62c", "cell": {"a": 7.352, "c": 7.406}, "sites": [["Zr", "6h", 0.0189, 0.4045, 0.25], ["Ir", "2b", 0, 0, 0.25], ["Ir", "4f", "1/3", "2/3", 0.5385], ["Sn", "6g", 0.7296, 0, 0]]}}, "values": {"volume_Å3_per_atom": 19.1, "density_g_per_cm3": 11.66, "formation_energy_eV_per_atom": -0.769, "band_gap_eV": 0.0, "magnetic_order": "none"}, "notes_on_the_results": {"notes": ["Relaxed ZrIrSn: space group P-62c, 18 atoms in the primitive cell, 19.10 Å³ per atom, 11.66 g/cm³", "Neighbours: Zr has 5 Ir (2 at 2.84, 1 at 2.91 and 2 at 3.01 Å), 6 Sn (2 at 3.07, 2 at 3.09 and 2 at 3.23 Å) and 4 Zr (2 at 3.68 and 2 at 3.70 Å). Ir1 has 6 Sn at 2.71 Å and 3 Zr at 2.91 Å. Ir2 has 3 Sn at 2.72 Å, 6 Zr (3 at 2.84 and 3 at 3.01 Å) and 1 Ir at 3.11 Å. Sn has 4 Ir (2 at 2.71 and 2 at 2.72 Å) and 6 Zr (2 at 3.07, 2 at 3.09 and 2 at 3.23 Å). The shortest Sn–Sn distance is 3.45 Å.", "Formation energy: −0.769 eV per atom, from hcp Zr (space group P6_3/mmc), fcc Ir (space group Fm-3m) and white Sn (space group I4_1/amd; optB86b-vdW puts this form 23 meV per atom lower than grey Sn).", "Magnetism: no moments. No lower state came from starting with parallel spins.", "Band gap (optB86b-vdW): none, so it is a metal. The density of states at the Fermi level, averaged over about 0.1 eV, is 0.46 per eV per atom."]}, "run_times": {"this_calculation": ["The learned potential PET-MAD, first guess at the structure, which DFT may not use (18 atoms): 11 s on 4 vCPUs (AMD EPYC).", "VASP, optB86b-vdW single point, 4 runs (18 atoms): from 94 s (5×5×5 k-mesh, light settings) to 4.2 min (5×5×5 k-mesh, spin-polarised, light settings) on 32 vCPUs, summing to 11 min.", "The learned potential PET-OMat, finite-difference Hessian to precondition DFT's relaxation (18 atoms): 14 s on 4 vCPUs (AMD EPYC).", "VASP, optB86b-vdW relaxation (18 atoms, 4×4×4 k-mesh, 4 steps): 7.4 min on 32 vCPUs (AMD EPYC).", "VASP, optB86b-vdW single point with band energies (18 atoms, 162 k-points, bands at 56 k-points): 11 min on 32 vCPUs (Intel Xeon).", "Together these used 16 vCPU-hours."]}}